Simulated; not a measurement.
{"formula": "Cu3SbSe3", "space_group": "Pnma", "property": "an insulator's band gap by Slater's half-occupation idea, a semilocal stand-in for GW", "method": {"name": "the DFT-1/2 method, starting from the crystal as relaxed in r²SCAN", "program": "VASP 6.6.1; Quantum ESPRESSO 7.5 for the free atoms' tabulated potentials", "run_in": "PBEsol-1/2", "in_general": "Ferreira, Marques and Teles's method (2008) adds to PBEsol the change in an atom's potential on losing half an electron, cut off to give the widest gap. It is self-consistent, without spin–orbit coupling. Against Tran and Blaha's measured gaps (2017), ours average 0.3 eV too wide for 32 semiconductors (at worst 1.0), and too narrow for five wide-gap oxides (0.5), seven wide-gap halides (1.0), and copper(I) oxide and halides (0.9). Quantum ESPRESSO's atomic code gives that change in the potential, and VASP the levels. Our own scripts trim the change, add it to the PAW data, choose the shells and radii, and find the band edges.", "caveats": ["The compounds of copper(I) that we compared with measurement have much Cu d at the top too. On average the gaps of three halides and an oxide came out 0.9 eV too narrow, and those of six chalcopyrites with S, Se or Te 0.3 eV.", "Its base functional and its rule for d shells were kept here partly because the alternatives overshot measured gaps further, and this crystal may have been among those compared."]}, "notes": ["In plain PBEsol, the valence top's projection on the atoms' orbitals is 59% Cu d and 35% Se p. Half an electron was taken from each of Cu 3d and Se 4p."], "values": {"band_gap_in_PBEsol-1/2_in_eV": 1.55, "excess_of_the_least_direct_gap_over_the_band_gap_in_PBEsol-1/2_in_eV": 0.09}, "structure": {"cell": {"a": 8.017, "b": 10.604, "c": 6.829}, "sites": [["Cu", "4c", 0.209, 0.25, 0.0532], ["Cu", "8d", 0.1034, 0.0508, 0.2269], ["Sb", "4c", 0.2472, 0.25, 0.6165], ["Se", "4c", 0.0089, 0.25, 0.3555], ["Se", "8d", 0.1576, 0.0598, 0.8449]], "relaxed_in": "r²SCAN", "starting_structure": "a measured one from the Crystallography Open Database"}, "notes_on_the_results": {"notes": ["Band gap in PBEsol-1/2, by VASP, on the structure that r²SCAN gave: 1.55 eV, indirect, from Γ to a point near k = (0.29, 0, 0.01). At their nearest, the two edges' k-points lie 0.23 Å⁻¹ apart. The least direct gap is 1.65 eV, at a point near k = (0.2, 0, 0.08). Here k is in the reciprocal axes of the conventional cell.", "The radii were scanned on a coarser k-mesh, where plain PBEsol gives a gap of 0.52 eV. Each shell was scanned with the other kept shells corrected. With Cu 3d's potential cut off at 1.99, 2.33 and 2.73 Å, the gap is 1.53, 1.60 and 1.59 eV, against 0.81 without it, so 2.49 Å was taken, at the peak of a curve through those. With Se 4p's potential cut off at 1.61, 1.88 and 2.20 Å, the gap is 1.58, 1.62 and 1.56 eV, against 1.14 without it, so 1.86 Å was taken, at the peak of a curve through those.", "With the correction, the projection is 64% Cu d and 31% Se p at the valence top, and 25% Cu s, 19% Se s, 18% Sb p, 15% Cu d and 13% Se p at the conduction bottom. Only 53% of the bottom projects on the atoms' orbitals, so much of it lies outside their spheres, which those shares don't show. The compounds of copper(I) that we compared with measurement have much Cu d at the top too. On average the gaps of three halides and an oxide came out 0.9 eV too narrow, and those of six chalcopyrites with S, Se or Te 0.3 eV.", "Band gap in r²SCAN itself, by our DFT code in the ground state: 0.73 eV, indirect, from Γ to the zone-boundary point k = (0, 0.5, 0.5)."]}, "run_times": {"this_calculation": ["VASP, PBEsol-1/2 ground state and band-edge search, with the coarser runs that choose the correction (28 atoms, 36 k-points): 68 min on 16 vCPUs (AMD EPYC)."]}}